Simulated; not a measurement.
{"formula": "Na2WO4", "space_group": "Fd-3m", "property": "the electronic and static permittivities, Born charges and optical vibrations at Γ", "method": {"name": "the dielectric response, starting from the crystal as relaxed in r²SCAN+D3", "program": "our DFT code", "run_in": "r²SCAN+D3", "as_run": ["Our DFT code calculated the response to a field and the vibrations at Γ by perturbation theory in r²SCAN+D3, for the relaxed crystal."], "by_quantity": ["birefringence: r²SCAN+D3, of the electrons alone, at long wavelengths; in size", "refractive index: r²SCAN+D3, of the electrons alone, at long wavelengths"], "in_general": "Perturbation theory gives the electronic permittivity and, except in most magnets, the Born charges. Where it can't take the ground state's functional, another stands in. Harmonic vibrations give the ions' part. Against measurements, r²SCAN's electronic permittivity was typically 5% off (HSE06's 2%), at worst 31% high or 66% low, and the top frequency 3%. Across 120 crystals, r²SCAN's static permittivity was typically 4% off below 20, and 21% above. Our DFT code gives the electrons' response and force constants. A repeat uses VASP. Our own scripts take slopes where runs give only forces or Berry phases, impose symmetry and sum rules, find the modes, and apply Gonze and Lee's formulas."}, "notes": ["Our DFT code calculated the response to a field and the vibrations at Γ by perturbation theory in r²SCAN+D3, for the relaxed crystal."], "structure": {"origin_choice": 2, "cell": {"a": 9.035}, "sites": [["Na", "16c", 0, 0, 0], ["W", "8b", 0.375, 0.375, 0.375], ["O", "32e", 0.2611, 0.2611, 0.2611]], "relaxed_in": "r²SCAN+D3", "starting_structure": "a measured one from the Crystallography Open Database"}, "values": {"electronic_permittivity": 2.75, "static_permittivity": 5.4, "refractive_index": 1.66, "birefringence": 0, "lowest_optical_vibration_at_Γ_in_cm⁻¹": 99, "highest_vibration_at_Γ_without_the_longitudinal_shift_in_cm⁻¹": 947, "highest_vibration_at_Γ_with_the_longitudinal_shift_in_cm⁻¹": 947}, "notes_on_the_results": {"notes": ["Electronic permittivity ε∞, with the ions held: 2.75. Well below the gap and above the vibrations, the mean gives a refractive index of 1.660.", "Born charges in e, as means over directions: Na +1.22 (principal values +0.78, +1.44 and +1.44), W +3.35, O −1.45 (principal values −2.53, −0.91 and −0.91).", "Static permittivity, with the ions free and the cell held: 5.45. Of the 2.69 that the ions add to the mean, 1.04 comes from the vibration at 239 cm⁻¹ (kinetic energy 95% Na), 0.72 from that at 304 cm⁻¹ (82% O and 11% Na) and 0.48 from that at 175 cm⁻¹ (79% Na and 16% W). The polar vibrations' mean frequency, weighted by what each adds and taken over inverse squares, is 253 cm⁻¹.", "Optical vibrations at Γ, without the longitudinal shift, in cm⁻¹: 99 (×3), 134 (×3), 175* (×3), 181 (×3), 215 (×2), 239* (×3), 256 (×3), 291, 304* (×3), 319 (×2), 384 (×3), 391 (×2), 823 (×3), 839* (×3), 942, 947. Those marked * are infrared-active. The lowest one's kinetic energy is 82% W and 18% O, and the highest one's 100% O. With the field that a long polar wave brings, the polar vibrations reach 911 cm⁻¹ at most, so the highest frequency is still the 947 of one that isn't polar."]}, "run_times": {"this_calculation": ["Our DFT code, r²SCAN+D3 DFPT Γ-point phonons, permittivity and Born charges with their ground state (14 atoms, 4×4×4 k-mesh): 66 s on 16 vCPUs (Intel Xeon)."]}}